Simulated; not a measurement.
{"formula": "Sr3Ag3Sn", "space_group": "C2/m", "property": "Bader charges", "method": {"name": "r²SCAN, with Bader's analysis of the density", "program": "our DFT code", "known_error": "In our tests on over 100 crystals, our DFT code's and VASP's mean charges of an element differed by 0.01 e in the median, and by about 0.3 e at most, in perchlorates, where our DFT code's match a calculation with all the electrons."}, "notes": ["Sites are numbered by element in the order of the structure's list, and are given only where an element's atoms differ by 0.05 e or more.", "A Bader charge is not an oxidation state: in a salt it's usually smaller, and in an alloy it also counts how the atoms share the space.", "Our own script averages the atoms' charges, and gives any maximum of the density on a bond between two like atoms of a non-metal or metalloid to those atoms.", "Electrons between the atoms, as in an electride, count as an atom's unless the density has a maximum there.", "The values leave out spin–orbit coupling."], "caution": "The crystal's structure or ground state is in some doubt; see the notes after the results.", "values": {"mean_charges_e": {"Sr": 1.35, "Ag": -1.02, "Sn": -1.0}, "charges_of_unlike_sites_e": {"Sr1": 1.41, "Sr2": 1.31, "Sr3": 1.34, "Ag1": -0.71, "Ag2": -1.21, "Ag3": -1.12}, "mean_basin_volumes_Å3": {"Sr": 23.0, "Ag": 36.9, "Sn": 39.5}}, "structure": {"cell": {"a": 11.796, "b": 4.736, "c": 16.914, "beta": 111.92}, "sites": [["Sr", "4i", 0.08, 0, 0.4071], ["Sr", "4i", 0.1015, 0, 0.9251], ["Sr", "4i", 0.2648, 0, 0.224], ["Ag", "4i", 0.3835, 0, 0.4383], ["Ag", "4i", 0.3934, 0, 0.9255], ["Ag", "4i", 0.4479, 0, 0.7767], ["Sn", "4i", 0.2302, 0, 0.6306]], "relaxed_in": "r²SCAN", "starting_structure": "a calculated one from the Alexandria database"}, "ground_state": {"method": "r²SCAN", "program": "our DFT code", "energy_above_hull_meV_per_atom": 88, "magnetic_order": "none"}, "notes_on_the_results": {"notes": ["The remaining notes are on the crystal's structure and ground state.", "The crystal's relaxation moved far from the starting structure."]}, "run_times": {"this_property": ["Our DFT code, r²SCAN single point with Bader charges (14 atoms, 225 k-points): 31 s on 16 vCPUs (Intel Xeon)."]}}